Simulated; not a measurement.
{"formula": "CaCu2Si", "space_group": "R3m", "property": "electric field gradients and quadrupole couplings", "method": {"name": "r²SCAN", "program": "dft", "known_error": "In our tests on 74 crystals, 83 quadrupole couplings of various elements lay typically 10% from the measured ones, and within 25% four times in five, though small ones can be far off."}, "notes": ["The gradients are for atoms at rest. Vzz is the tensor's principal value of largest size. A coupling is the size of eQVzz/h, for the isotope's tabulated quadrupole moment Q (Stone, IAEA, INDC(NDS)-0833, 2021). A site's number counts its element's sites in the structure's order."], "caution": "Some of these results are doubtful; see the notes after them.", "structure": {"cell": {"a": 4.082, "c": 15.237}, "sites": [["Ca", "3a", 0, 0, 0], ["Cu", "3a", 0, 0, 0.1906], ["Cu", "3a", 0, 0, 0.487], ["Si", "3a", 0, 0, 0.8045]], "relaxed_in": "r²SCAN", "starting_structure": "a calculated one from the Alexandria database"}, "values": {"sites": {"Ca": {"Vzz_1e21_V_per_m2": -2.55, "asymmetry": 0.0, "isotope": "43Ca", "quadrupole_coupling_size_MHz": 2.51, "highest_NQR_line_MHz": 0.539}, "Cu1": {"Vzz_1e21_V_per_m2": 7.57, "asymmetry": 0.0, "Vzz_axis": "along c", "isotope": "63Cu", "quadrupole_coupling_size_MHz": 40.2, "highest_NQR_line_MHz": 20.1}, "Cu2": {"Vzz_1e21_V_per_m2": 5.71, "asymmetry": 0.0, "Vzz_axis": "along c", "isotope": "63Cu", "quadrupole_coupling_size_MHz": 30.4, "highest_NQR_line_MHz": 15.2}, "Si": {"Vzz_1e21_V_per_m2": 1.31, "asymmetry": 0.0}}}, "ground_state": {"method": "r²SCAN", "program": "dft", "energy_above_hull_meV_per_atom": 53, "magnetic_order": "none"}, "notes_on_the_results": {"notes": ["By Löwdin's projections, Cu1's d orbitals hold 9.75 electrons, and dxy + dx²−y² − (dxz + dyz)/2 − dz² is −0.05, with z along the axis of Vzz; Cu2's d orbitals hold 9.72 electrons, and dxy + dx²−y² − (dxz + dyz)/2 − dz² is −0.07, with z along the axis of Vzz. These counts move charge from anions to cations, so they compare only between sites with like neighbours, and to about 0.03 electron. A positive imbalance makes Vzz more positive, but uneven p orbitals, which aren't counted, often outweigh it.", "At Ca and Si, a coarser mesh of k-points may change the gradient by up to a quarter, or by 0.04 × 10²¹ V/m² where it is small.", "The remaining notes are on the crystal's structure and ground state.", "The crystal lies 53 meV per atom above another structure of this formula, one from Alexandria in space group P6_3/mmc."]}, "run_times": {"this_property": ["r²SCAN single point with electric field gradients (4 atoms, 15,680 k-points): 20 s on 16 vCPUs (AMD EPYC).", "r²SCAN single point with electric field gradients (4 atoms, 5,600 k-points): 77 s on 4 vCPUs (Intel Xeon).", "r²SCAN single point (4 atoms, 3,584 k-points): 53 s on 4 vCPUs (Intel Xeon).", "Together these used 14 vCPU-minutes."]}}